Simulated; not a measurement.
{"formula": "SrVRh2", "space_group": "P4/mmm", "property": "magnetic ordering temperature, exchange couplings and magnons", "method": {"name": "r²SCAN linear response, with a classical Monte Carlo", "program": "The DFT code and UppASD 6.0.2"}, "notes": ["The spins are turned slightly, with all the electrons free to relax, and the energy is mapped on E = −Σ J e·e over pairs of unit vectors, so a positive J favours parallel spins.", "The Curie–Weiss temperature is much rougher than an ordering temperature, and can have the wrong sign where couplings compete.", "A coupling's neighbours are the number of such pairs that an atom of its first site has, on average.", "The remaining notes are on the crystal's structure and ground state.", "r²SCAN can give a metal moments that are too large, or that the real one lacks, and can choose the wrong order."], "caution": "Some of these results are doubtful; see the notes after them.", "values": {"curie_temperature_K": 68, "mean_field_temperature_K": 88, "curie_weiss_temperature_K": 88, "model_keeps_the_order": true, "magnon_bandwidth_meV": 121, "spin_wave_stiffness_meV_Å2": 571, "exchange_stiffness_pJ_per_m": 2.4, "mean_spins_with_what_they_induce_μB": {"V": 0.74}, "chief_couplings": [{"pair": "V–V", "distance_Å": 3.08, "neighbours": 4, "J_meV": -3.0}, {"pair": "V–V", "distance_Å": 4.35, "neighbours": 4, "J_meV": 2.72}, {"pair": "V–V", "distance_Å": 6.88, "neighbours": 8, "J_meV": 1.19}, {"pair": "V–V", "distance_Å": 7.5, "neighbours": 2, "J_meV": 1.28}, {"pair": "V–V", "distance_Å": 8.11, "neighbours": 8, "J_meV": 0.59}, {"pair": "V–V", "distance_Å": 8.67, "neighbours": 8, "J_meV": 0.55}, {"pair": "V–V", "distance_Å": 8.7, "neighbours": 4, "J_meV": 1.33}]}, "structure": {"cell": {"a": 3.075, "c": 7.503}, "sites": [["Sr", "1a", 0, 0, 0], ["V", "1b", 0, 0, 0.5], ["Rh", "2h", 0.5, 0.5, 0.3149]], "relaxed_in": "r²SCAN", "starting_structure": "a calculated one from the Alexandria database"}, "ground_state": {"method": "r²SCAN", "program": "dft", "energy_above_hull_meV_per_atom": 149, "magnetic_order": "ferromagnetic", "kind_of_order_is_decided_in_this_method": false}, "notes_on_the_results": {"notes": ["In this calculation it is a metal.", "All of one atom's couplings add up to: V +22.8 meV. The model fades them out between 12 and 24 Å, and each sum is of the faded ones, though the chief couplings are given whole.", "In the model this order is stable against every small turn, so no spiral, canting or other order lies lower.", "Moments this small change their size as they turn, which the model leaves out, so the temperatures may be wrong by a factor of two or more. Couplings that oppose this order cancel 45% of those that favour it. The Monte Carlo's figure is sensitive to errors in that share.", "The magnons are from linear spin-wave theory without anisotropy. Their stiffness is the geometric mean of three principal values that run from 420 to 1100 meV Å². The higher magnons would be broadened by the electrons' spin flips. The model holds these small moments at a fixed size, so its magnons may be far off.", "The response is on a k-mesh of 1,792 points, with a smearing of 0.1 eV.", "A metal's distant couplings converge slowly. In our test on 142 metals of up to 16 atoms, by the force theorem, a k-mesh 1.5 times as fine, with the couplings faded out by 36 Å, changed the mean-field temperature by a median 1%. It changed those stiffnesses and magnon speeds that we would give as values by a median 3%, and one in ten by over 14%, and it reversed the order's stability against small turns in 9 of the metals.", "The remaining notes are on the crystal's structure and ground state.", "The magnetic order is undecided, since the lowest states are too close to rank with confidence."]}, "run_times": {"this_property": ["r²SCAN single point (4 atoms, 196 k-points, spin-polarised, light settings): 3 s on 4 vCPUs (AMD EPYC).", "r²SCAN single point with exchange couplings (4 atoms, 1,792 k-points, spin-polarised): 6.6 min on 4 vCPUs (Intel Xeon).", "UppASD, classical Heisenberg Monte Carlo temperature scan with the model's ground state and spin waves (1 spin and 411 couplings per cell, supercells of some thousands of spins): 8.2 min on 2 vCPUs (AMD EPYC).", "Together these used 43 vCPU-minutes."]}}